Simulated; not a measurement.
{"material": "amorphous Si₈₂Al₁₀Ba₈ oxynitride with 69% N", "nominal_atomic_percent": {"Al": 4.18, "Ba": 3.35, "N": 40.13, "O": 18.03, "Si": 34.3}, "how_its_cells_were_made": "The learned potential PET-MAD-S 1.6 cooled 6 melts of about 100 atoms (starting temperature 3700 to 4200 K) at 80 to 93 K/ps, with its pressure corrected to DFT's, to 45% of their starting temperature, and then to 300 K in a few ps. VASP, in r²SCAN+rVV10 without spin, then relaxed each glass's atoms and volume at 0 K. Springs kept the hot anions from pairing. So fast a quench leaves more disorder than a real glass has, and the composition may really crystallise or unmix.", "cells": 6, "density": {"method": "The volume that VASP's r²SCAN+rVV10 gave after the learned potential's quench.", "known_error": "It was 4% from the measured density (root mean square) in 45 oxide glasses and dense films.", "g_per_cm3": 3.24}, "thermal_conductivity": {"method": "Calculated by the harmonic theory of Allen and Feldman, in r²SCAN+rVV10 without spin, by our plane-wave PAW DFT code. That relaxed each cell's atoms again at its volume, to 0.003 eV/Å, and found its force constants by perturbation theory, at 500 eV and Γ. They were interpolated to 4×4×4 wavevectors, with the long-ranged forces of the Born charges. A mode's diffusivity sums its couplings to the others by the heat flux, and we gave that sum's delta function a Gaussian's standard deviation of 1.6 to 1.8 meV, which is four spacings of the lower half of the modes. The modes have Bose–Einstein statistics, and the structure is frozen at every temperature. Anharmonicity, the long free paths of sound waves, any electrons' heat and a film's interfaces are left out.", "known_error": "It usually reads low, and it failed its check on films. For about 55 bulk oxide glasses at room temperature, it gave a median 0.8 of the measured value, and 0.65 to 1.1 for eight in ten. About a quarter of those were measured as diffusivities, which we multiplied by our own heat capacities. For 19 oxide and nitride films the median was 0.8 too, but that range was 0.5 to 1.6, and it predicted the changes between one laboratory's films no better than assuming none. In–Zn and In–Ga–Zn oxides read 0.45 to 0.75, and no oxide of Hf or Zr could be checked. Other temperatures are nearly unchecked, and the cold values can be much lower still, as Si₃N₄'s was at 100 K.", "numerical_tests": "In tests on three to fourteen oxide cells each, other k-points, a higher cutoff or HSE06 moved the value at 300 K by under 2%. Twice the atoms moved Al₂O₃'s by 2%, and SiO₂'s by −1 ± 8%. VASP's force constants, with our own sum, agreed within 3% in two cells.", "at_300_k_w_per_m_k": 1.07, "its_standard_error_over_the_cells": 0.03, "by_cell_at_300_k_w_per_m_k": {"1": 0.941, "2": 1.12, "3": 1.09, "4": 1.02, "5": 1.13, "6": 1.14}, "thermal_diffusivity_at_300_k_mm2_per_s": 0.543, "by_temperature_w_per_m_k": {"100 K": 0.397, "150 K": 0.64, "200 K": 0.827, "250 K": 0.968, "300 K": 1.07, "400 K": 1.22, "500 K": 1.3, "600 K": 1.36}}, "minimum_thermal_conductivity": {"method": "Cahill and Pohl's formula, for comparison, with the speeds of sound from Voigt's averages of VASP's r²SCAN+rVV10 elastic constants. For those a learned potential proposed how the ions follow a strain.", "known_error": "For about 75 oxides and nitrides, the value at 300 K was a median 1.0 times the measured one, and 0.7 to 1.6 for eight in ten. Such cells' Young's moduli average about a fifth under the measured ones, so the speeds are probably a tenth low.", "longitudinal_and_transverse_speeds_km_per_s": [8.03, 4.63], "at_300_k_w_per_m_k": 1.4, "at_high_temperature_w_per_m_k": 1.8}, "thermodynamics": {"method": "Our harmonic sums over the same r²SCAN+rVV10 modes of our DFT code, at constant volume.", "known_error": "They weren't checked against measurements. They leave out anharmonicity, expansion, the glass transition and the configurational entropy.", "heat_capacity_j_per_g_k": {"100 K": 0.178, "150 K": 0.307, "200 K": 0.424, "250 K": 0.525, "300 K": 0.611, "400 K": 0.738, "500 K": 0.822, "600 K": 0.878}, "vibrational_entropy_at_300_k_j_per_k_and_mole_of_atoms": 12.3, "zero_point_energy_mev_per_atom": 104.0}, "vibrations": {"method": "Our sums over the same harmonic r²SCAN+rVV10 modes and Allen–Feldman diffusivities of our DFT code, with the cells pooled. A participation ratio is 1 where all atoms share a mode's energy equally.", "known_error": "They weren't checked against measurements. In four cells of various glasses, VASP's wavenumbers agreed within about 5 cm⁻¹ (root mean square). So small a cell describes the lowest band poorly, and overstates a localised mode's participation ratio.", "columns": ["per cent of the modes", "their mean diffusivity in mm²/s", "per cent of the conductivity at 300 K", "their mean participation ratio at Γ", "per cent of the infrared intensity at Γ, by the Born charges of every cell"], "by_wavenumber_per_cm": {"0 to 100": [3.8, 0.654, 7.7, 0.05, 0.4], "100 to 200": [8.4, 0.775, 19.7, 0.41, 0.8], "200 to 300": [11.9, 0.686, 22.9, 0.46, 1.4], "300 to 400": [13.3, 0.614, 20.6, 0.48, 3.6], "400 to 500": [11.7, 0.502, 12.9, 0.47, 6.6], "500 to 600": [8.1, 0.428, 6.4, 0.42, 6.3], "600 to 700": [8.3, 0.315, 3.9, 0.35, 7.4], "700 to 800": [8.2, 0.207, 2.0, 0.28, 13.5], "800 to 900": [8.2, 0.203, 1.5, 0.23, 23.0], "900 to 1000": [7.4, 0.238, 1.3, 0.19, 19.4], "1000 to 1100": [5.8, 0.254, 0.8, 0.16, 10.5], "1100 to 1200": [3.6, 0.193, 0.3, 0.09, 5.1], "1200 to 1300": [1.1, 0.104, 0.0, 0.04, 2.0]}}, "dielectric_response": {"method": "Perturbation theory in r²SCAN+rVV10 by our DFT code, on a shifted 2×2×2 mesh, with the ions' part from the harmonic modes at Γ. One soft mode can dominate that part in a cell, so these are medians over every cell.", "known_error": "These weren't themselves checked against measurements. In 356 oxide cells both constants were a median 2% above those of a method in VASP, whose static constant erred by about 25% against measured oxides. That one was 1.6 to 1.8 times too high for five of nine films with much La or Zr, and only 0.4 to 0.6 of the four highest measured constants, those of Nb₂O₅, SrTa₂O₆, LaLuO₃ and a bismuth borate.", "electronic_dielectric_constant": 3.58, "static_dielectric_constant": 8.95, "mean_born_charges_e": {"Al": 2.74, "Ba": 2.77, "N": -2.34, "O": -2.02, "Si": 3.21}}, "run_times": ["r²SCAN+rVV10 relaxation, perturbation theory with a field and Allen–Feldman sums in our DFT code, 6 runs (98 to 103 atoms): 358 to 571 s each on 16 vCPUs (AMD EPYC)."]}